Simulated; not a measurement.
{"formula": "Nb3Br8", "space_group": "R-3m", "property": "band gap", "method": {"name": "HSE06, without phonons or spin–orbit coupling", "program": "dft", "known_error": "We have no test on such magnets, and in our tests on 44 magnetic insulators of 3d metals HSE06 missed the measured gap by 0.7 eV on average."}, "notes": ["HSE06's band edges were sought on its k-mesh, at points where the ground state's bands lie at or near their edges, and where its own levels pointed to a narrower gap. So a place that symmetry doesn't fix is usually taken from those bands, and is only rough.", "An atomic sphere holds only a third to three quarters of a 4d or 5d ion's spin.", "Coordinates of k are in the reciprocal axes of the conventional cell.", "The remaining notes are on the crystal's structure and ground state.", "r²SCAN+rVV10 can choose the wrong magnetic order, or give one to a crystal that really has none."], "values": {"band_gap_eV": 1.16, "gap_type": "indirect", "valence_top_at": "zone-boundary point k = (0, 0, 1.5)", "conduction_bottom_at": "zone-boundary point k = (0.5, 0, 0.5)", "least_direct_gap_eV": 1.26, "least_direct_gap_at": "near k = (0.25, 0, 1)", "sizes_of_the_largest_moments_within_atomic_spheres_μB": {"Nb": 0.18}}, "measured": ["The measured optical gap is 0.37 eV, at room temperature, from a Tauc plot of absorption, on a single crystal, taken here to be of the form with space group R-3m (Date et al., arXiv:2410.16199, 2024).", "A measured optical gap includes the effect of vibrations, which usually narrow it, by as much as 1 eV in the widest gaps. The exciton's binding lowers it too, and only some calculations include that. It can lie above a calculated one where the gap is indirect or forbidden, or where it is read from a Tauc plot, which depends on the kind of transition that is assumed.", "Measured: optical gap 0.37 eV (layer-dimerized low-temperature phase, single crystal, FTIR transmission spectroscopy)."], "structure": {"cell": {"a": 7.087, "c": 39.099}, "sites": [["Nb", "18h", 0.1343, 0.8657, 0.4154], ["Br", "6c", 0, 0, 0.2151], ["Br", "6c", 0, 0, 0.3648], ["Br", "18h", 0.1636, 0.8364, 0.9546], ["Br", "18h", 0.1666, 0.8334, 0.5398]], "relaxed_in": "r²SCAN+rVV10", "starting_structure": "a measured one from the Crystallography Open Database"}, "ground_state": {"method": "r²SCAN+rVV10", "program": "dft", "energy_above_hull_meV_per_atom": 0, "band_gap_eV": 0.58, "magnetic_order": "antiferromagnetic"}, "run_times": {"this_property": ["HSE06 single point with band energies (22 atoms, 16 k-points, bands at 3 k-points, spin-polarised): 2.0 min on 16 vCPUs (AMD EPYC)."]}}